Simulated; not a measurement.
{"film": "amorphous In–Ga oxide (In:Ga = 1:1)", "defect": "one added H", "method": "Plane-wave PAW DFT in VASP 6.6.1, with the potentials In_d, Ga_d_GW, Zn, O and H, at 450 eV, in a periodic amorphous cell of about 72 metal atoms, made self-consistent at the one k-point (¼, ¼, ¼). Each run begins with a rough one in PBEsol, which in a charged cell gives a BRMIX warning, as it starts from neutral atoms. Every run is a single point at a structure that r²SCAN relaxed in our DFT code, in a cell that a learned potential had quenched. A defect's structure is a minimum from a search about one site. It needn't be the lowest there, nor its charge the stable one. The cell has one defect for about 100 O, and a uniform background cancels any charge. Its O are matched to the perfect film's by the least movement, which also names any vacant site, and a distance from the defect is from the nearest of that site and its H. r²SCAN and LAK are meta-GGAs, and HSE06 is a screened hybrid. A shift is a core electron's binding energy, as XPS sees it, less its element's mean in the perfect cell. An initial-state shift has no hole, and is that of the depth of r²SCAN's 1s level, for the metals too. A shift with the hole comes from the cost in total energy of taking an electron from one atom's O 1s, In 3d, Ga 2p or Zn 2p shell and out of the cell, while the valence electrons relax, without spin, and the atoms and the other core electrons are held. That cost less the 1s level's depth is set against its mean over eight O, or two atoms of that metal, drawn at random from the perfect cell, and the difference is added to the initial-state shift. A defect's cell is aligned with the perfect one on the levels of the half of the atoms that lie furthest from the defect. The atoms described are any hydroxyl's O, the nearest metal to any H on metal and, where electrons are trapped, the nearby metal or pair of metals whose spheres gain most s electrons in r²SCAN. Beside an H, those must also match the metals that hold the electrons in our DFT code. If that leaves no O or no metal, the most changed one is added, which is that within 4 Å whose 1s level the defect moves most, up or down. In, Ga and Zn count as bonded to O within 2.65, 2.35 and 2.5 Å, and to H within 2.45, 2.2 and 2.25, and H to O within 1.3.", "film's_making": "The film is modelled by 8 cubic, periodic and stoichiometric cells of 180 atoms, with no surface and no hydrogen of their own. A learned potential cooled each from a melt, at 10 K/ps from 1,900 to 700 K, at no pressure. r²SCAN relaxed the cells to zero pressure, though a cube keeps a shear stress of about 1 GPa, and aged them: it put a vacancy (neutral, and +2) or a proton at each O, or a hydride beside each metal atom, relaxed, undid that and relaxed again, and kept any form that was over 0.04 eV lower with no O–O or metal–metal bond. A wider search can still find lower ones. A sputtered or ALD film isn't made so, and its structure may differ.", "known_errors": "An initial-state shift can have the wrong sign beside a defect: in our first 450 or so defects, r²SCAN's hole added 0.4 to 1.0 eV at a hydroxyl, and took 0.3 to 1.0 eV from a metal with trapped electrons, 0.2 ± 0.1 from a hydride's metal and 0.1 ± 0.2 from an O beside a vacancy. Beside a charged defect that was alone, with no free carriers, the shifts would be roughly 0.2 eV higher for each positive charge and lower for each negative one, which can be 100% of them, and that isn't added. The few drawn atoms leave the zero of the shifts with a hole unsure by about 0.04 eV, or 8% of a shift of 0.5 eV. In five defects' cells, a cutoff of 600 eV or four k-points moved r²SCAN's shifts by at most 0.01 eV, or 2% of their mean size. Between gases, such shifts were within about 5% of those of PySCF with all electrons, though each metal had only two or three gases. No larger cell was tried, and no second code has repeated a film.", "lab_check": "Against hydroxyls' measured O 1s shifts in eight crystalline hydroxides and oxyhydroxides, r²SCAN's were 14% (0.16 eV) off on average, mostly too small, which passes our bar of 25%. LAK's and HSE06's were 12% off. In amorphous InGaZnO₄, ZnGa₂O₄ and ZnAl₂O₄, seven separations of O 1s from a metal's line, less the same in that metal's own oxide, were 92% (0.23 eV) off in r²SCAN, which misses that bar, though the sources themselves scatter by 0.1 to 0.3 eV. The shifts of metal–metal bonds in GaSe and InSe had the right sign and were 33% too small, but are too few for a test. No shift at a vacancy or a hydride was checked.", "series": "XPS shifts: added H atoms in amorphous In–Ga oxide (In:Ga = 1:1)", "cell": {"name": "cell 5, site 135", "atoms_with_no_defect": "In36 Ga36 O108", "side_Å": 13.21, "film's_density_g/cm³": 6.02}, "charge": "−1", "hydrogen_is": "H on metal", "atoms_within_4_Å_of_the_defect_or_described_below,_by_their_numbers_in_this_cell,_xyz_in_Å": "H 180: 0.00 0.00 0.00; Ga 40: -0.54 0.34 1.41; In 7: 1.07 1.40 -1.46; O 133: 1.38 -0.50 -2.14; O 74: -0.21 2.59 -0.39; O 168: -2.63 0.04 -0.29; O 165: 0.74 -0.56 2.51; O 130: -1.94 -0.42 2.34; O 157: 2.50 1.77 0.27; O 115: -0.26 1.94 2.37; Ga 63: -2.39 1.07 -1.79; O 146: -1.79 -1.05 -2.48; O 177: -0.87 1.44 -2.77; In 24: 1.59 -2.39 1.58; Ga 46: -0.04 -1.13 -3.09; O 123: 1.33 -3.05 -0.33; Ga 37: -2.77 -1.78 -0.79; O 161: -1.56 -3.01 -0.26; Ga 50: 0.19 3.33 1.24; Ga 44: 3.41 0.68 1.49; Ga 39: -3.58 -0.06 1.45; O 172: 3.35 -1.18 1.60", "about_this_form": ["This form came from a search for H on metal, which usually isn't the lowest at this charge: in r²SCAN a hydroxyl beside a metal–metal bond is often lower."], "atoms": [{"line": "O 1s of atom 168", "is": "the most changed O within 4 Å", "neighbours_(and_how_many_O_each_metal_has)": "Ga at 1.83 Å (5 O), Ga at 1.88 Å (5 O), Ga at 1.99 Å (6 O)", "from_the_defect_Å": 2.65, "in_the_perfect_film": "Ga at 1.89 Å (5 O), Ga at 1.97 Å (5 O), Ga at 2.05 Å (5 O), Ga at 2.17 Å (6 O)", "moved_from_there_Å": 0.4, "initial-state_shift_in_r²SCAN_eV": 0.05, "of_which_the_change_from_the_perfect_film_eV": -0.67, "shift_with_the_hole_eV": {"r²SCAN": 0.31, "LAK": 0.3, "HSE06": 0.31}}, {"line": "Ga 2p of atom 40", "is": "the nearest metal to an H on metal", "neighbours": "O at 1.84, 1.88 and 1.92 Å; H at 1.55 Å; nearest metal In at 3.02 Å", "from_the_defect_Å": 1.55, "in_the_perfect_film": "O at 1.86, 1.91, 1.95, 2.00 and 2.05 Å; nearest metal Ga at 2.83 Å", "moved_from_there_Å": 0.43, "initial-state_shift_in_r²SCAN_eV": 0.11, "of_which_the_change_from_the_perfect_film_eV": -0.02, "shift_with_the_hole_eV": {"r²SCAN": -0.05, "LAK": -0.02, "HSE06": -0.09}}], "other_atoms_within_4_Å": {"columns": "the atom (and its neighbours), its distance from the defect in Å, its initial-state shift in r²SCAN, and the change in that from the perfect film, in eV", "rows": ["In 7 (5 O and 1 H, was 5 O) 2.29 0.37 -0.14", "O 133 (In2Ga) 2.60 -0.01 -0.02", "O 74 (InGa2) 2.63 -0.18 -0.67", "O 165 (In3Ga, was In2Ga) 2.68 0.11 0.38", "O 130 (InGa2) 3.07 -0.29 0.19", "O 157 (InGa2) 3.07 0.54 0.01", "O 115 (InGa2, was In2Ga2) 3.07 0.50 0.03", "Ga 63 (5 O) 3.17 0.27 -0.17", "O 146 (Ga4) 3.24 0.39 -0.17", "O 177 (InGa2) 3.24 0.32 -0.08", "In 24 (5 O) 3.27 0.35 0.30", "Ga 46 (4 O) 3.30 -0.09 0.03", "O 123 (In3) 3.34 -0.49 0.04", "Ga 37 (5 O) 3.38 -0.15 -0.25", "O 161 (In2Ga) 3.40 -0.41 -0.08", "Ga 50 (4 O) 3.56 -0.04 -0.37", "Ga 44 (4 O) 3.78 0.16 -0.01", "Ga 39 (6 O) 3.87 -0.16 -0.12", "O 172 (InGa2) 3.90 0.33 0.00"]}, "initial-state_shifts_in_r²SCAN_of_the_cell's_108_O": {"mean_change_from_the_perfect_film_of_the_12_within_4_Å_eV": -0.09, "greatest_eV": {"here": 1.03, "at_the_same_sites_in_the_perfect_film": 0.98}, "number_over_+0.8_eV": {"here": 2, "at_the_same_sites_in_the_perfect_film": 2}}, "rough_addition_to_the_shifts_beside_the_defect_if_it_were_alone,_with_no_background_or_free_carriers,_as_a_point_charge_in_the_film's_calculated_static_permittivity_eV": -0.2, "mean_seconds_for_one_hole_on_16_vCPUs,_with_the_last_two_starting_from_r²SCAN's_orbitals": {"the start in PBEsol": 349, "r²SCAN": 562, "LAK": 682, "HSE06": 3270}, "run_times": ["r²SCAN ground state, with core levels and field gradients, in VASP, 2 runs (180 to 181 atoms): 561 to 792 s each on 16 vCPUs (AMD EPYC, Intel Xeon).", "single points with a core hole in r²SCAN, then LAK, then HSE06, in VASP, 2 runs (181 atoms): 4,006 to 5,724 s each on 16 vCPUs (AMD EPYC).", "LAK ground state, with core levels and field gradients, in VASP (181 atoms): 761 s on 16 vCPUs (AMD EPYC).", "HSE06 ground state, with core levels and field gradients, in VASP (181 atoms): 2,606 s on 16 vCPUs (AMD EPYC)."]}